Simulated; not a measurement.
{"formula": "RbVSbI6", "space_group": "P312", "property": "magnetic ground state among collinear orders", "method": {"name": "r²SCAN+U+rVV10 (U = 1 eV on V)", "program": "dft", "known_error": "On oxides and halides with a U in our tests, it told rightly whether a magnet has a net moment or is an antiferromagnet in 158 of 184, missed measured ordered moments by 0.3 μB on average, and gave an order to 10 of 11 that really have none. Its competing phases and elements may have used any of our builds. Put on one zero, their energies agreed within 0.13 meV per atom in nine of ten, but about one magnetic run in fifty ended in another state."}, "notes": ["The moments are spins alone, and a site's is that within a sphere whose radius is about 0.4 of its atom's shortest bond.", "The values with spin–orbit coupling rest on a further run, with no atom moved and the spins started along c. All the others leave it out.", "In our tests on five chlorides and bromides, the gap in r²SCAN with a U was up to 1.5 eV too narrow.", "With spin–orbit coupling a gap in r²SCAN+U+rVV10 is usually too narrow, so it needn't be nearer the real one than the gap without."], "caution": "Some of these results are doubtful; see the notes after them.", "values": {"magnetic_order": "antiferromagnetic", "kind_of_order_is_decided_in_this_method": true, "net_moment_μB_per_formula_unit": 0.0, "site_moments_μB": {"V": [2.68, -2.68]}, "with_spin_orbit": {"sizes_of_spin_moments_μB": {"V": 2.68}}, "without_it_on_the_same_k_points": {"sizes_of_spin_moments_μB": {"V": 2.68}}, "list_of_orders": [{"order": "the ground state's order (spins opposed in 2/3 of the V–V pairs at 7.59 Å and none at 7.81 Å)", "energy_meV_per_magnetic_atom": -0.9}, {"order": "spins opposed in 2/3 of the V–V pairs at 7.59 Å and all at 7.81 Å", "energy_meV_per_magnetic_atom": -0.8}, {"order": "spins opposed in none of the V–V pairs at 7.59 Å and all at 7.81 Å", "energy_meV_per_magnetic_atom": -0.1}, {"order": "parallel spins", "energy_meV_per_magnetic_atom": 0}]}, "structure": {"cell": {"a": 7.594, "c": 7.807}, "sites": [["Rb", "1a", 0, 0, 0], ["V", "1d", "1/3", "2/3", 0.5], ["Sb", "1f", "2/3", "1/3", 0.5], ["I", "6l", 0.0161, 0.3766, 0.7175]], "relaxed_in": "r²SCAN+U+rVV10 (U = 1 eV on V)", "starting_structure": "a calculated one from the Alexandria database"}, "ground_state": {"method": "r²SCAN+U+rVV10", "program": "dft", "energy_above_hull_meV_per_atom": 54}, "notes_on_the_results": {"notes": ["By their coarse meshes of k-points, the list's energies can be several meV off.", "Spins are opposed in 2/3 of the V–V pairs at 7.59 Å and in none at 7.81 Å. The spins form alternating (100) layers, 6.6 Å apart. With its spins parallel, the net moment is 3.00 μB per formula unit, which counts the spin outside the spheres too. The spins lie 7.6 Å or more apart and hardly couple, so they would be paramagnetic at all but the lowest temperatures.", "This is the lowest state found from five collinear starts. The list's distances and energies, per V, are from rougher runs with fewer k-points, on the structure relaxed from parallel spins. With the full k-points, and relaxed only where that promised a gain, this state lies 0.8 meV per V below parallel spins. Relaxing this order promised next to no gain, so its structure is the one to which the parallel start relaxed. The list leaves out the state without moments, which lies at +3045.", "The ground state's band edges weren't searched for again with spin–orbit coupling, so its gap with that may be too wide."]}}